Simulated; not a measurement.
{"formula": "MgGaN", "space_group": "P4/nmm", "property": "band gap", "method": {"name": "HSE06, without phonons or spin–orbit coupling", "program": "dft", "known_error": "In our tests HSE06 closed several narrow gaps, of up to 0.3 eV, and an optical one of 0.75 eV. A zero can also be false where the real crystal has a lower symmetry."}, "notes": ["The calculation keeps the crystal's symmetry, so it could miss a gap that needs orbitals or charges to order, or atoms to pair."], "values": {"band_gap_eV": 0.0}, "structure": {"origin_choice": 2, "cell": {"a": 3.176, "c": 7.443}, "sites": [["Mg", "2c", 0.25, 0.25, 0.1271], ["Ga", "2c", 0.25, 0.25, 0.5909], ["N", "2c", 0.25, 0.25, 0.8401]], "relaxed_in": "r²SCAN", "starting_structure": "a guess, made by putting other elements into another crystal's structure, and relaxing or resizing it with learned potentials"}, "ground_state": {"method": "r²SCAN", "program": "dft", "energy_above_hull_meV_per_atom": 70, "band_gap_eV": 0.0, "magnetic_order": "none"}, "run_times": {"this_property": ["HSE06 single point with band energies (6 atoms, 216 k-points, bands at 6 k-points): 38 s on 16 vCPUs (AMD EPYC)."]}}